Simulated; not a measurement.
{"formula": "Mn3O4F2", "space_group": "Cm", "property": "band gap", "method": {"name": "HSE06, without phonons or spin–orbit coupling", "program": "dft", "known_error": "In our tests on 44 magnetic insulators of 3d metals, HSE06 missed the measured gap, mostly an edge of absorption, by 0.7 eV on average, and was usually too wide."}, "notes": ["Whether the gap is direct is judged in the zone of the magnetic cell, which is twice as large as the crystal's primitive cell and folds its bands.", "The remaining notes are on the crystal's structure and ground state.", "r²SCAN+U can choose the wrong magnetic order, or give one to a crystal that really has none."], "values": {"band_gap_eV": 2.21, "gap_type": "indirect", "least_direct_gap_eV": 2.33, "sizes_of_the_largest_moments_within_atomic_spheres_μB": {"Mn": 3.35}}, "structure": {"cell": {"a": 9.235, "b": 6.164, "c": 7.378, "beta": 116.57}, "sites": [["Mn", "2a", 0, 0, 0], ["Mn", "2a", -0.0049, 0, 0.4891], ["Mn", "2a", 0.3147, 0, 0.3435], ["Mn", "2a", 0.3321, 0, 0.817], ["Mn", "2a", 0.6505, 0, 0.6711], ["Mn", "2a", 0.6561, 0, 0.1672], ["O", "2a", 0.1059, 0, 0.2839], ["O", "2a", 0.4133, 0, 0.6226], ["O", "4b", 0.1611, 0.1968, 0.6691], ["O", "4b", 0.3233, 0.3025, 0.3315], ["O", "4b", 0.492, 0.1945, 0.9877], ["F", "2a", 0.2485, 0, 0.0409], ["F", "2a", 0.5391, 0, 0.374], ["F", "2a", 0.7596, 0, 0.9603], ["F", "2a", 0.8881, 0, 0.7084]], "relaxed_in": "r²SCAN+U (U = 1.7 eV on Mn)", "starting_structure": "a calculated one from the Materials Project"}, "ground_state": {"method": "r²SCAN+U", "program": "dft", "energy_above_hull_meV_per_atom": 42, "band_gap_eV": 1.04, "magnetic_order": "antiferromagnetic"}, "notes_on_the_results": {"notes": ["The remaining notes are on the crystal's structure and ground state.", "Another structure of this formula, one from the Materials Project in space group P-1, lies 6 meV per atom below the crystal."]}, "run_times": {"this_property": ["HSE06 single point with band energies (36 atoms, 30 k-points, bands at 7 k-points, spin-polarised): 3.4 min on 32 vCPUs (Intel Xeon)."]}}